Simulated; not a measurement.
{"property": "hyperfine couplings of a paramagnetic defect, as ESR and ENDOR would see them", "host": "rutile GeO₂", "formula": "GeO2", "defect": "Al on a site of Ge next to N on a site of O", "symbol": "Al_Ge–N_O", "charge": 1, "spin_S": "1/2", "method": "Every coupling is calculated by DFT, and not measured, in the plane-wave PAW program VASP 6.6.1 (a patched build), with the tensors as in Szász, Hornos, Marsman and Gali (Phys. Rev. B 88, 075202). Each is under its method's name: the screened hybrid HSE06; DD-PBE0, an unscreened hybrid with a share of 1/ε∞ = 0.249 of exact exchange (with ε∞ from r²SCAN in our DFT code); the meta-GGA r²SCAN; or the GGA PBEsol. With less exact exchange a trapped carrier tends to spread further. The cell has 144 sites, on r²SCAN's lattice from our DFT code, with the Γ point alone, a cutoff of 400 eV and the PAW files Al_GW, Ge_d_GW, N and O. The starting structure and the spin came from an earlier search over sites, shapes and spins, in r²SCAN and HSE06 in our DFT code. HSE06 relaxed it at that spin, aiming at forces under 0.05 eV/Å. Each method was then made self-consistent at that one structure and spin, from HSE06's orbitals. The contact term includes VASP's perturbative term for the core's polarisation at N and O, which VASP finds with a GGA's potential in every method. It leaves out the frozen core's polarisation at Al and Ge. The calculation is scalar-relativistic, with no spin–orbit coupling, and so has no g shift and no orbital term. It has no vibrations either. Nuclear spins, moments and abundances are from EasySpin's table, after Stone (IAEA INDC(NDS)-0658 and 0650).", "lab_check": "For nuclei other than transition-metal guests' own, the method passed its check against 73 measured couplings of 45 centres: HSE06's median error in a coupling's size was 7%, with 65 within 30%. DD-PBE0's was 7%, r²SCAN's 10% and PBEsol's 19%. HSE06's median error in 16 measured quadrupole couplings' sizes was 8%, and 58 of 71 centres had the point group of their source's model. Signs weren't checked, and many of the measured values were read from abstracts or from others' tables. Another 8 measured centres have no finished calculation.", "known_error": "In tests in HSE06 on a few centres, the largest coupling of the atom with the most spin changed by up to 7% in a cell twice as large (5 centres, in SiC, AlN, Si₃N₄ and HfO₂), by up to 3% with a higher cutoff and finer grids (9 centres), and by under 1% when relaxed further (10). In the first two of those tests, weaker couplings changed by up to 11% and 6%. All of those were at the Γ point. For five more centres in smaller cells of InGaZnO₄, In₂O₃ and ZnO, three of them at a mean-value point, the higher cutoff and finer grids changed none by over 4%. In narrower gaps the spin reaches further, and the errors are larger: for Se⁺ in Si, in PBEsol, 512 sites on a mesh changed the nearest Si's coupling by about 20%, and a weaker one by over a factor of two. Each PAW file was tested on a few small radicals or free ions, against all-electron X2C in PySCF in the same functional, with the coupling's operator by our own code. Each isotope below has VASP's error in a for the worst test with s-like spin, and for the worst with pure p or d spin, whose a comes from polarisation alone, where there was such a test. Those errors are percentages of the all-electron HSE06 value, and a positive one lies on the side away from zero. With p or d spin, much of r²SCAN's and PBEsol's difference from HSE06 in a is this error in the core's treatment, so b and the atoms' spins compare the functionals more fairly. The field gradients weren't tested in that way. Quadrupole couplings of B, Zn, Ga, Ge and In may be somewhat off. Searching 61 defects again, with three times the random moves, found a lower state at 7 of their 183 stable charges (4%).", "definitions": "Couplings are for H = S·A·I, with the state's whole spin S, and include the sign of the isotope's magnetic moment. The isotropic part a is the contact term. The axial part b is half of the dipolar principal value of largest size, so an axial tensor has a + 2b along its axis and a − b across it. At g = 2, 28.0 MHz splits a line by 1 mT. Vzz is the electric field gradient's principal value of largest size, and η is |Vxx − Vyy|/|Vzz|. In the methods other than HSE06, b and Vzz are from the principal values whose axes lie nearest to HSE06's. An atom's spin is the net spin, in electrons, of all the space that is nearer to it than to any other atom, so a vacancy's is shared among its neighbours. The parts by angular momentum are those within its PAW sphere, which misses much of a diffuse orbital and can take in some of a neighbour's. Places are in Å from the defect's middle. They and the axes are in the Cartesian frame of the primitive cell below. A small v is a vacancy.", "notes": ["In the search this charge was never the lowest, at any Fermi level in the gap, so it would be seen only out of equilibrium, as after light or irradiation.", "The quadrupole coupling of Al may be somewhat too small, through its PAW file."], "structure_in_HSE06": {"in_words": "One Al lies 0.30 Å from a 6-fold site of Ge, with 5 O at 1.76 to 1.97 Å and 1 N at 1.89 Å. One N lies 0.83 Å from a 3-fold site of O, with 1 O at 1.42 Å, 1 Al at 1.89 Å and 1 Ge at 1.94 Å. Those two atoms are 1.89 Å apart.", "atoms_as_element_x_y_z_spin": ["Al 0.41 0.78 0.35 0.00", "N -0.41 -0.78 -0.35 0.79", "O 0.78 -0.52 -1.08 0.07", "O 1.75 1.91 0.23 0.00", "O -0.54 1.38 1.72 0.00", "O 1.20 -0.30 1.69 0.01", "O -0.50 1.44 -1.21 0.07", "Ge -1.82 -1.71 -1.31 0.00", "O -0.52 -3.11 -1.24 0.02", "O -1.05 -0.80 -2.77 0.01"]}, "spin_on_all_atoms_by_element": {"HSE06": {"Al": 0.0, "Ge": 0.01, "N": 0.79, "O": 0.2}, "DD-PBE0": {"Al": 0.0, "Ge": 0.01, "N": 0.79, "O": 0.2}, "r²SCAN": {"Al": 0.0, "Ge": 0.01, "N": 0.77, "O": 0.23}, "PBEsol": {"Al": 0.0, "Ge": 0.01, "N": 0.69, "O": 0.3}}, "isotopes": {"¹⁴N": {"I": "1", "γ/2π_MHz/T": 3.078, "Q_barn": 0.02044, "natural_abundance_percent": 99.632, "tests_on_radicals": {"with s-like spin": {"all_electron_a_in_HSE06_MHz": 127, "VASP's_error_percent": {"HSE06": 2, "r²SCAN": 13, "PBEsol": 5}}, "with pure p spin": {"all_electron_a_in_HSE06_MHz": 26.2, "VASP's_error_percent": {"HSE06": 6, "r²SCAN": 67, "PBEsol": 22}}, "VASP's_error_in_b_in_HSE06_percent": 3}}, "²⁷Al": {"I": "5/2", "γ/2π_MHz/T": 11.103, "Q_barn": 0.1466, "natural_abundance_percent": 100.0, "tests_on_radicals": {"with s-like spin": {"all_electron_a_in_HSE06_MHz": 640, "VASP's_error_percent": {"HSE06": -1, "r²SCAN": -5, "PBEsol": 0}}, "with pure p spin": {"all_electron_a_in_HSE06_MHz": -118, "VASP's_error_percent": {"HSE06": 4, "r²SCAN": 11, "PBEsol": -4}}, "VASP's_error_in_b_in_HSE06_percent": 0}}, "¹⁷O": {"I": "5/2", "γ/2π_MHz/T": -5.774, "Q_barn": -0.0256, "natural_abundance_percent": 0.038, "tests_on_radicals": {"with s-like spin": {"all_electron_a_in_HSE06_MHz": -275, "VASP's_error_percent": {"HSE06": 3, "r²SCAN": 15, "PBEsol": 6}}, "with pure p spin": {"all_electron_a_in_HSE06_MHz": -58.8, "VASP's_error_percent": {"HSE06": 5, "r²SCAN": 69, "PBEsol": 19}}, "VASP's_error_in_b_in_HSE06_percent": 2}}, "⁷³Ge": {"I": "9/2", "γ/2π_MHz/T": -1.49, "Q_barn": -0.19, "natural_abundance_percent": 7.73, "tests_on_radicals": {"with s-like spin": {"all_electron_a_in_HSE06_MHz": -209, "VASP's_error_percent": {"HSE06": -3, "r²SCAN": -4, "PBEsol": 0}}, "with pure p spin": {"all_electron_a_in_HSE06_MHz": -60.2, "VASP's_error_percent": {"HSE06": -12, "r²SCAN": -18, "PBEsol": 1}}, "VASP's_error_in_b_in_HSE06_percent": -1}}}, "about_the_shells": "No symmetry was imposed on the runs. The approximate point group has those of the crystal's operations that keep the nearby atoms within 0.07 Å (0.2 Å in a flexible network, if its bonds match), and the main spins and their couplings within 15%, in HSE06 or on a mesh if one was run. Spins and tensors are averaged over it, since the supercell and its k-point often have less symmetry than the defect. Where they split like nuclei by more than that, the group found is too low. A shell is the nuclei of one element that lie about as far from the defect's middle and whose principal values match within about 5% of the largest, by symmetry or by chance. Its values are their mean, and its place, neighbours and axis are those of one of them. Only the defect's own atoms, those with the most spin and the most strongly coupled are given, and none that lies nearly as close to the defect's image in the next cell. The values are for one frozen structure, whose spin can be gathered on fewer atoms than ESR finds. A real centre that hops or tunnels between like distortions shows their average, and one on another of the host's sites may differ.", "approximate_point_group": "C1", "shells": [{"nucleus": "¹⁴N", "count": 1, "role": "the defect's own and the one with the most spin in HSE06", "place_Å": "-0.41 -0.78 -0.35", "neighbours": "1 O at 1.42 Å, 1 Al at 1.89 Å and 1 Ge at 1.94 Å", "spin_on_each_atom": {"HSE06": 0.79, "DD-PBE0": 0.791, "r²SCAN": 0.769, "PBEsol": 0.689}, "spin_in_its_sphere_in_HSE06": {"s": 0.024, "p": 0.551}, "isotropic_a_MHz": {"HSE06": 39.1, "DD-PBE0": 38.8, "r²SCAN": 63.7, "PBEsol": 24.5}, "core's_part_of_a_in_HSE06_MHz": -42.6, "axial_b_MHz": {"HSE06": 42.4, "DD-PBE0": 42.5, "r²SCAN": 42.3, "PBEsol": 36.7}, "principal_values_in_HSE06_MHz": [124, -4.12, -2.52], "axis_of_b_in_HSE06": "-0.39 0.83 -0.41", "quadrupole_coupling_eQVzz/h_MHz": {"HSE06": -6.53, "DD-PBE0": -6.54, "r²SCAN": -6.48, "PBEsol": -5.78}, "η_in_HSE06": 0.74}, {"nucleus": "²⁷Al", "count": 1, "role": "the defect's own", "place_Å": "0.41 0.78 0.35", "from_the_nearest_atom_with_the_most_spin_Å": 1.89, "neighbours": "5 O at 1.76 to 1.97 Å and 1 N at 1.89 Å", "spin_on_each_atom": {"HSE06": 0.0, "DD-PBE0": 0.0, "r²SCAN": -0.001, "PBEsol": 0.001}, "spin_in_its_sphere_in_HSE06": {"s": -0.002, "p": -0.001, "d": 0.001}, "isotropic_a_MHz": {"HSE06": -14.1, "DD-PBE0": -14.1, "r²SCAN": -14.7, "PBEsol": -11.5}, "axial_b_MHz": {"HSE06": 1.9, "DD-PBE0": 1.9, "r²SCAN": 1.73, "PBEsol": 1.79}, "principal_values_in_HSE06_MHz": [-16.2, -15.9, -10.3], "axis_of_b_in_HSE06": "0.51 0.79 0.35", "quadrupole_coupling_eQVzz/h_MHz": {"HSE06": 6.39, "DD-PBE0": 6.39, "r²SCAN": 6.21, "PBEsol": 6.5}, "η_in_HSE06": 0.89}, {"nucleus": "¹⁷O", "count": 1, "place_Å": "0.78 -0.52 -1.08", "from_the_nearest_atom_with_the_most_spin_Å": 1.42, "neighbours": "1 N at 1.42 Å, 1 Al at 1.97 Å and 1 Ge at 2.03 Å", "spin_on_each_atom": {"HSE06": 0.068, "DD-PBE0": 0.068, "r²SCAN": 0.069, "PBEsol": 0.079}, "spin_in_its_sphere_in_HSE06": {"s": 0.001, "p": 0.044}, "isotropic_a_MHz": {"HSE06": -9.2, "DD-PBE0": -9.18, "r²SCAN": -17.3, "PBEsol": -5.7}, "core's_part_of_a_in_HSE06_MHz": 8.5, "axial_b_MHz": {"HSE06": -14.7, "DD-PBE0": -14.7, "r²SCAN": -13.7, "PBEsol": -14.9}, "principal_values_in_HSE06_MHz": [-38.6, 7.79, 3.18], "axis_of_b_in_HSE06": "-0.44 0.87 -0.24", "quadrupole_coupling_eQVzz/h_MHz": {"HSE06": -12.7, "DD-PBE0": -12.7, "r²SCAN": -12.6, "PBEsol": -11.6}, "η_in_HSE06": 0.48}, {"nucleus": "¹⁷O", "count": 1, "place_Å": "-0.50 1.44 -1.21", "from_the_nearest_atom_with_the_most_spin_Å": 2.39, "neighbours": "2 Ge at 1.85 to 1.87 Å and 1 Al at 1.92 Å", "spin_on_each_atom": {"HSE06": 0.068, "DD-PBE0": 0.068, "r²SCAN": 0.079, "PBEsol": 0.101}, "spin_in_its_sphere_in_HSE06": {"s": 0.002, "p": 0.059}, "isotropic_a_MHz": {"HSE06": -9.61, "DD-PBE0": -9.5, "r²SCAN": -14.3, "PBEsol": -6.2}, "core's_part_of_a_in_HSE06_MHz": 10.2, "axial_b_MHz": {"HSE06": -12.4, "DD-PBE0": -12.3, "r²SCAN": -14.1, "PBEsol": -16.9}, "principal_values_in_HSE06_MHz": [-34.3, 3.25, 2.28], "axis_of_b_in_HSE06": "0.50 0.66 -0.56", "quadrupole_coupling_eQVzz/h_MHz": {"HSE06": 6.33, "DD-PBE0": 6.32, "r²SCAN": 5.97, "PBEsol": 5.57}, "η_in_HSE06": 0.72}, {"nucleus": "⁷³Ge", "count": 1, "place_Å": "-1.82 -1.71 -1.31", "from_the_nearest_atom_with_the_most_spin_Å": 1.94, "neighbours": "5 O at 1.84 to 1.92 Å and 1 N at 1.94 Å", "spin_on_each_atom": {"HSE06": -0.005, "DD-PBE0": -0.004, "r²SCAN": -0.006, "PBEsol": -0.003}, "spin_in_its_sphere_in_HSE06": {"s": -0.004, "p": -0.007, "d": 0.001}, "isotropic_a_MHz": {"HSE06": 13.9, "DD-PBE0": 13.8, "r²SCAN": 14.6, "PBEsol": 13.8}, "axial_b_MHz": {"HSE06": 0.39, "DD-PBE0": 0.39, "r²SCAN": 0.46, "PBEsol": 0.31}, "principal_values_in_HSE06_MHz": [14.7, 13.5, 13.4], "axis_of_b_in_HSE06": "0.77 0.33 0.55", "quadrupole_coupling_eQVzz/h_MHz": {"HSE06": -24.0, "DD-PBE0": -24.0, "r²SCAN": -23.2, "PBEsol": -23.3}, "η_in_HSE06": 0.99}, {"nucleus": "¹⁷O", "count": 1, "place_Å": "-0.52 -3.11 -1.24", "from_the_nearest_atom_with_the_most_spin_Å": 2.5, "neighbours": "3 Ge at 1.85 to 1.92 Å", "spin_on_each_atom": {"HSE06": 0.015, "DD-PBE0": 0.015, "r²SCAN": 0.018, "PBEsol": 0.025}, "spin_in_its_sphere_in_HSE06": {"s": 0.001, "p": 0.012}, "isotropic_a_MHz": {"HSE06": -5.05, "DD-PBE0": -5.02, "r²SCAN": -5.61, "PBEsol": -4.8}, "core's_part_of_a_in_HSE06_MHz": 2.06, "axial_b_MHz": {"HSE06": -3.22, "DD-PBE0": -3.21, "r²SCAN": -3.76, "PBEsol": -4.59}, "principal_values_in_HSE06_MHz": [-11.5, -2.0, -1.67], "axis_of_b_in_HSE06": "0.24 0.88 0.41", "quadrupole_coupling_eQVzz/h_MHz": {"HSE06": 7.79, "DD-PBE0": 7.78, "r²SCAN": 7.58, "PBEsol": 7.38}, "η_in_HSE06": 0.08}, {"nucleus": "⁷³Ge", "count": 1, "place_Å": "0.23 0.59 -2.68", "from_the_nearest_atom_with_the_most_spin_Å": 2.78, "neighbours": "6 O at 1.82 to 2.03 Å", "spin_on_each_atom": {"HSE06": 0.009, "DD-PBE0": 0.009, "r²SCAN": 0.009, "PBEsol": 0.01}, "spin_in_its_sphere_in_HSE06": {"s": 0.002, "p": 0.005, "d": 0.002}, "isotropic_a_MHz": {"HSE06": -7.33, "DD-PBE0": -7.31, "r²SCAN": -9.36, "PBEsol": -11.3}, "axial_b_MHz": {"HSE06": -0.87, "DD-PBE0": -0.87, "r²SCAN": -0.9, "PBEsol": -0.91}, "principal_values_in_HSE06_MHz": [-9.07, -6.53, -6.38], "axis_of_b_in_HSE06": "0.30 -0.62 0.72", "quadrupole_coupling_eQVzz/h_MHz": {"HSE06": 22.8, "DD-PBE0": 22.8, "r²SCAN": 20.9, "PBEsol": 19.6}, "η_in_HSE06": 0.53}, {"nucleus": "¹⁷O", "count": 1, "place_Å": "-0.50 -3.00 1.65", "from_the_nearest_atom_with_the_most_spin_Å": 2.98, "neighbours": "3 Ge at 1.88 to 1.92 Å", "spin_on_each_atom": {"HSE06": 0.009, "DD-PBE0": 0.009, "r²SCAN": 0.01, "PBEsol": 0.012}, "spin_in_its_sphere_in_HSE06": {"p": 0.007}, "isotropic_a_MHz": {"HSE06": -2.14, "DD-PBE0": -2.13, "r²SCAN": -2.56, "PBEsol": -1.77}, "core's_part_of_a_in_HSE06_MHz": 1.12, "axial_b_MHz": {"HSE06": -1.71, "DD-PBE0": -1.71, "r²SCAN": -1.91, "PBEsol": -1.99}, "principal_values_in_HSE06_MHz": [-5.56, -0.54, -0.32], "axis_of_b_in_HSE06": "0.10 0.87 -0.48", "quadrupole_coupling_eQVzz/h_MHz": {"HSE06": 8.01, "DD-PBE0": 7.99, "r²SCAN": 7.83, "PBEsol": 7.73}, "η_in_HSE06": 0.29}], "agreement_between_methods": {"about": "Each is against HSE06. The overlap is 1 − Σ|s − s′|/Σ(|s| + |s′|) over all atoms, and is 1 where their spins are the same. The counts and the mean are over the shells above that have a principal value of 5 MHz or more in HSE06, and the mean is of the changes' sizes, in the principal value whose axis lies nearest to that of HSE06's largest. DD-PBE0 has nearly HSE06's share of exact exchange in this host, so their agreement is little test.", "DD-PBE0": {"overlap_of_the_atoms'_spins": 1.0, "shells_with_the_same_sign_of_a": "8 of 8", "same_strongest_shell": true, "mean_change_in_the_largest_principal_value_percent": 0}, "r²SCAN": {"overlap_of_the_atoms'_spins": 0.97, "shells_with_the_same_sign_of_a": "8 of 8", "same_strongest_shell": true, "mean_change_in_the_largest_principal_value_percent": 15}, "PBEsol": {"overlap_of_the_atoms'_spins": 0.9, "shells_with_the_same_sign_of_a": "8 of 8", "same_strongest_shell": true, "mean_change_in_the_largest_principal_value_percent": 17}}, "host_crystal": {"space_group": "P4_2/mnm", "primitive_cell_Å": ["0.0000 0.0000 2.8701", "4.4116 0.0000 0.0000", "0.0000 4.4116 0.0000"], "supercell_matrix": [[3, 0, 2], [-3, 2, 0], [-3, 0, 2]], "nearest_image_Å": 12.3}, "run_times": ["a rough start in PBEsol or PBEsol+U, an HSE06 relaxation, and the couplings in HSE06 and then in the three other methods, in VASP (144 atoms): 6,562 s on 16 vCPUs (AMD EPYC)."]}